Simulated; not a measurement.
{"molecule": "IrH2F2", "what": "The cross section and rate for the ionisation of difluorodihydridoiridium by electrons, with its polarisability, in the gas", "formula": "H2F2Ir", "about": "Each species is calculated as one molecule in vacuum, in its lowest form found. Molecules are chosen to fill series, and some have never been made.", "series": ["The ions of MH2F2, in the gas", "The ions of IrHₙF2, in the gas", "The ions of IrH₄₋ₙFₙ, in the gas", "The ions of IrH2Fₙ, in the gas"], "method": {"structure": "The lowest form found of the neutral, a doublet, from starts that the learned potential OrbMol-v2 proposed. It was relaxed in ωB97X-D3(BJ), in PySCF.", "cross_section": "The binary-encounter-Bethe (BEB) model of Kim and Rudd (Phys. Rev. A 50, 3954), a formula with no fitted constant, on the binding and kinetic energies of Hartree–Fock orbitals from PySCF 2.15.1. Those are in def2-TZVP. The level with the largest share (100%) of the orbital that ωB97X-D3(BJ)'s ion lacks is moved to ωB97M-V's vertical ionisation energy, as is any that lies above that, and the others keep Hartree–Fock's energies, which are often too deep. The rates depend strongly on those levels, so they're rougher than the peak. It's the total over all the ions that a collision gives, but leaves out excitation followed by autoionisation. Orbitals of like energies are listed together. Atoms beyond Ne have that basis uncontracted, and SBKJC core potentials, after Huo and Kim (Chem. Phys. Lett. 319, 576). Ionisation from those cores is left out.", "on_G₀W₀'s_levels": "The same sum, on ωB97X-D3(BJ)'s orbitals in that basis, with their binding energies from PySCF's G₀W₀ (density-fitted, by analytic continuation), and with no level moved. Each estimates a band of the photoelectron spectrum, without spin–orbit coupling, though beyond about 20 eV a real band often breaks up into satellites. Levels that DFT puts deeper than 40 eV only keep DFT's energies, and are marked so. A level's make-up is Löwdin's, in the free atoms' orbitals. Each spin has levels of its own, which only roughly stand for the ion's multiplets.", "dipole_and_polarisability": "ωB97M-V without its VV10 term, in PySCF, with all electrons in x2c-TZVPPall and diffuse functions. The polarisability is the electronic part alone, from the dipole in small static fields."}, "checks_against_measurements": ["On 1 measured peak cross section of a transition metal's compound, BEB on Hartree–Fock's levels is off by 0.30 Å² (2.0%), but that is too few to judge. BEB on G₀W₀'s levels is off by 9.7%.", "The rates, and the cross sections away from the peak, aren't checked.", "On 23 measured first photoelectron bands of transition metals' compounds (mostly closed shells), G₀W₀ is off by a mean of 0.25 eV (2.6%) and at most 0.7 eV, which passes the limit of 5% that was set beforehand. Their deeper levels aren't checked.", "On 16 measured polarisabilities (of hydrides, halides, three metallocenes and OsO4), ωB97M-V is off by a mean of 0.31 Å³ (3.6%), which passes the limit of 6% that was set beforehand, as do its trends. It had no case like this one, so this counts as unchecked."], "vertical_ionisation_energy_eV": {"ωB97M-V": 10.28, "PBE0-D3(BJ)": 10.15, "r²SCAN-D4": 9.86, "B2GP-PLYP-D3(BJ)": 10.22, "CCSD(T)": 10.25}, "Hartree–Fock_orbitals_[binding_eV,kinetic_eV,electrons]": [[12.0, 78.4, 1, "moved to the ionisation energy"], [12.6, 80.4, 1], [13.5, 57.8, 1], [13.5, 83.0, 1], [14.2, 55.0, 1], [15.4, 54.8, 1], [15.8, 32.9, 2], [15.8, 62.6, 1], [16.1, 44.9, 1], [16.1, 84.0, 2], [16.3, 75.2, 1], [16.8, 78.4, 3], [18.0, 70.3, 2], [18.7, 71.7, 2], [18.7, 75.9, 1], [41.0, 106.0, 3], [41.5, 103.9, 1], [68.2, 60.4, 3], [70.5, 60.1, 3], [116.9, 45.8, 2], [714.1, 1013.4, 4]], "BEB_cross_section_Å²": {"12 eV": 0.0582, "15 eV": 0.285, "20 eV": 1.53, "30 eV": 4.02, "50 eV": 6.37, "70 eV": 7.22, "100 eV": 7.52, "200 eV": 6.65, "500 eV": 4.28, "1000 eV": 2.69}, "its_peak": {"eV": 100, "Å²": 7.52}, "BEB_rate_coefficient_for_Maxwellian_electrons_m³_per_s": {"kT = 2 eV": {"value": 5.4e-17, "with_the_methods'_highest_and_lowest_ionisation_energies": [5.4e-17, 6.2e-17]}, "kT = 3 eV": {"value": 6.1e-16, "with_the_methods'_highest_and_lowest_ionisation_energies": [6.1e-16, 6.6e-16]}, "kT = 5 eV": {"value": 5.6e-15, "with_the_methods'_highest_and_lowest_ionisation_energies": [5.6e-15, 5.7e-15]}, "kT = 10 eV": {"value": 3.8e-14, "with_the_methods'_highest_and_lowest_ionisation_energies": [3.8e-14, 3.9e-14]}}, "on_G₀W₀'s_levels": {"G₀W₀_levels_[binding_eV,kinetic_eV,electrons,make-up]": [[9.9, 79.8, 1, "65% Ir 5d, 34% F 2p"], [10.3, 80.8, 1, "63% Ir 5d, 36% F 2p"], [10.8, 82.7, 1, "60% Ir 5d, 39% F 2p"], [11.4, 56.2, 1, "94% Ir 5d"], [11.9, 56.6, 1, "94% Ir 5d"], [13.6, 79.9, 1, "96% F 2p"], [14.4, 83.5, 5, "95% F 2p"], [14.5, 72.4, 1, "79% F 2p, 21% Ir 5d"], [14.6, 41.1, 1, "62% Ir 5d, 36% H 1s"], [14.9, 43.6, 1, "61% Ir 5d, 33% H 1s"], [15.2, 27.8, 2, "55% H 1s"], [15.4, 69.4, 2, "65% F 2p, 35% Ir 5d"], [15.6, 68.6, 1, "60% F 2p, 40% Ir 5d"], [16.8, 76.6, 2, "72% F 2p, 22% Ir 5d"], [35.2, 107.4, 3, "95% F 2s"], [35.8, 104.8, 1, "89% F 2s"], [61.5, 60.6, 5, "99% Ir 5p", "DFT's"], [62.4, 60.6, 1, "99% Ir 5p", "DFT's"], [104.9, 46.8, 2, "98% Ir 5s", "DFT's"], [673.0, 1012.9, 4, "100% F 1s", "DFT's"]], "BEB_cross_section_Å²": {"10 eV": 0.00473, "12 eV": 0.191, "15 eV": 0.77, "20 eV": 2.74, "30 eV": 5.63, "50 eV": 8.2, "70 eV": 9.04, "100 eV": 9.23, "200 eV": 7.96, "500 eV": 5.03, "1000 eV": 3.15}, "its_peak": {"eV": 92, "Å²": 9.25}, "BEB_rate_coefficient_for_Maxwellian_electrons_m³_per_s": {"kT = 2 eV": 1.3e-16, "kT = 3 eV": 1.3e-15, "kT = 5 eV": 9.5e-15, "kT = 10 eV": 5.5e-14}, "agreement": "Its first level, at 9.86 eV, is 3% below ωB97M-V's vertical ionisation energy without its spin–orbit shift. Its peak is 23% above that on Hartree–Fock's levels, and its rate at kT = 3 eV is 107% above theirs."}, "in_ωB97M-V": {"dipole_moment_D": 0.44, "mean_polarisability_Å³": 5.65}, "atoms_in_ωB97X-D3(BJ)_Å": "Ir 0.000 0.000 0.000; H 1.042 -0.069 -1.108; H -0.447 -1.153 -0.888; F -1.065 1.269 -0.920; F 0.996 -1.123 1.156", "run_times": ["ωB97X-D3(BJ) relaxations of a neutral species, with its vibrations, and its single points in four functionals and with spin–orbit coupling, and its ions at that structure, its Hartree–Fock orbitals and its dipole in small fields, in PySCF (5 atoms): 726 s on 4 vCPUs (AMD EPYC).", "ωB97X-D3(BJ) single points of a neutral and its cation, with the neutral's Hartree–Fock orbitals and G0W0 levels, in PySCF (5 atoms): 29 s on 4 vCPUs (AMD EPYC)."]}